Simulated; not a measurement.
{"formula": "GaGeSe3", "space_group": "P-31m", "property": "one free layer's structure and bands, and the energy to peel it off the crystal", "method": {"name": "r²SCAN+rVV10, with HSE06 for the gap that is marked so", "program": "dft", "known_error": "In our tests its exfoliation energies lay within the wide scatter of measurements for three crystals and 35% under the one measurement for a fourth, the gaps of 11 monolayers were on average a fifth narrower than tunnelling spectra give on a substrate (which itself narrows them), and the ionisation energies of three dichalcogenides were within 0.15 eV of the usual values on a substrate, so that with the narrow gaps their affinities came out 0.4 to 0.6 eV too large, while wide-gap BN's ionisation energy was 1.5 eV too small. Those tests were all without HSE06."}, "notes": ["The layer's values leave out spin–orbit coupling.", "The shortest contact between the crystal's layers is Se–Se.", "The layer was relaxed with about 14 Å of vacuum between its images, keeping its symmetry, and wasn't tested for distortions or unstable vibrations. Its cell is converged to about 0.3% by its stress, with any steps made between relaxations in fixed cells.", "The space group and the ground state are the bulk crystal's, as are the sizes of the errors in the later notes, though their warnings about the method hold for the layer too."], "caution": "Some of these results are doubtful; see the notes after them.", "values": {"exfoliation_energy_meV_per_Å2": 16.7, "exfoliation_energy_meV_per_atom": 59, "exfoliation_energy_from_a_better_stacking_meV_per_Å2": 18.2, "layer_band_gap_eV": 1.63, "layer_gap_is_direct": true, "layer_valence_top_at": "Γ", "layer_conduction_bottom_at": "Γ", "layer_band_gap_hse06_eV": 2.04, "layer_ionisation_energy_eV": 6.12, "layer_electron_affinity_eV": 4.49, "layer_magnetic_order": "none", "layer_thickness_between_outermost_nuclei_Å": 3.33, "layer_strain_when_freed_percent": 0.0, "layer_spacing_in_the_crystal_Å": 6.7, "shortest_contact_between_layers_Å": 3.81}, "structure": {"free_layer": {"layer_group_in_its_standard_setting": "p-31m", "cell": {"a": 6.398, "b": 6.398, "gamma": 120.0}, "columns": ["element", "x", "y", "height_Å"], "atoms": [["Ga", 0.3333, 0.6667, 0.0], ["Ga", 0.6667, 0.3333, 0.0], ["Ge", 0.0, 0.0, -1.175], ["Ge", 0.0, 0.0, 1.175], ["Se", 0.0, 0.361, -1.663], ["Se", 0.3611, 0.0, -1.663], ["Se", 0.6389, 0.639, -1.663], ["Se", 0.0, 0.639, 1.663], ["Se", 0.3611, 0.361, 1.663], ["Se", 0.6389, 0.0, 1.663]], "relaxed_in": "r²SCAN+rVV10"}, "bulk_crystal": {"cell": {"a": 6.398, "c": 6.702}, "sites": [["Ga", "2c", "1/3", "2/3", 0], ["Ge", "2e", 0, 0, 0.1751], ["Se", "6k", 0.3606, 0, 0.2487]], "relaxed_in": "r²SCAN+rVV10", "starting_structure": "a calculated one from the Alexandria database"}}, "ground_state": {"method": "r²SCAN+rVV10", "program": "dft", "energy_above_hull_meV_per_atom": 69, "magnetic_order": "none"}, "notes_on_the_results": {"notes": ["By an estimate from runs of rigid layers, the crystal would gain 1.5 meV/Å² by sliding its layers to another stacking.", "Where the edges lie is less sure than the gap, since other valleys may come close.", "In HSE06, by the DFT code, at the same positions and without spin–orbit coupling, the layer's gap is 2.04 eV, direct or nearly so. The crystal's gap in HSE06 is 1.30 eV.", "The remaining notes are on the crystal's structure and ground state.", "At its size, the gap in r²SCAN+rVV10 is typically 20 to 40% too narrow, by our tests, and can be under half the real one."]}, "run_times": {"this_property": ["r²SCAN+rVV10 single point, 9 runs (10 atoms): from 9 s (16 k-points, cell with vacuum) to 28 s (150 k-points) on 4 vCPUs (AMD EPYC), summing to 2.6 min.", "r²SCAN+rVV10 relaxation in a fixed cell, 2 runs (10 atoms, 25 k-points, cell with vacuum): 17 s (4 steps) and 21 s (5 steps) on 4 vCPUs (AMD EPYC).", "r²SCAN+rVV10 single point with band energies, 3 runs (10 atoms, 16 k-points, cell with vacuum): from 14 s (bands at 15 k-points) to 21 s (bands at 18 k-points) on 4 vCPUs (AMD EPYC), summing to 54 s.", "r²SCAN+rVV10 single point with band energies, 2 runs (10 atoms, 16 k-points, cell with vacuum): 11 s (bands at 43 k-points) and 16 s (bands at 45 k-points) on 16 vCPUs (AMD EPYC).", "HSE06 single point with band energies (10 atoms, 32 k-points, bands at 6 k-points, cell with vacuum): 37 s on 32 vCPUs (AMD EPYC).", "HSE06 single point with band energies (10 atoms, 81 k-points, bands at 4 k-points): 47 s on 16 vCPUs (AMD EPYC).", "Together these used 56 vCPU-minutes."]}}